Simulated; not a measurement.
{"formula": "La2YS3", "space_group": "I4/mmm", "property": "electric field gradients and quadrupole couplings", "method": {"name": "r²SCAN", "program": "dft", "known_error": "In our tests on 74 crystals, 83 quadrupole couplings of various elements lay typically 10% from the measured ones, and within 25% four times in five, though small ones can be far off."}, "notes": ["The gradients are for atoms at rest. Vzz is the tensor's principal value of largest size. A coupling is the size of eQVzz/h, for the isotope's tabulated quadrupole moment Q (Stone, IAEA, INDC(NDS)-0833, 2021). A site's number counts its element's sites in the structure's order."], "caution": "Some of these results are doubtful; see the notes after them.", "values": {"sites": {"La": {"Vzz_1e21_V_per_m2": 3.28, "asymmetry": 0.0, "Vzz_axis": "along c (towards a neighbouring S)", "isotope": "139La", "quadrupole_coupling_size_MHz": 16.3, "highest_NQR_line_MHz": 3.5}, "Y": {"Vzz_1e21_V_per_m2": -5.19, "asymmetry": 0.0}, "S1": {"Vzz_1e21_V_per_m2": -3.2, "asymmetry": 0.0, "isotope": "33S", "quadrupole_coupling_size_MHz": 5.37, "highest_NQR_line_MHz": 2.69}, "S2": {"Vzz_1e21_V_per_m2": 1.29, "asymmetry": 0.0, "isotope": "33S", "quadrupole_coupling_size_MHz": 2.16, "highest_NQR_line_MHz": 1.08}}}, "structure": {"cell": {"a": 4.091, "c": 17.279}, "sites": [["La", "4e", 0, 0, 0.3313], ["Y", "2a", 0, 0, 0], ["S", "2b", 0, 0, 0.5], ["S", "4e", 0, 0, 0.1598]], "relaxed_in": "r²SCAN", "starting_structure": "a calculated one from the Alexandria database"}, "ground_state": {"method": "r²SCAN", "program": "dft", "energy_above_hull_meV_per_atom": 30, "magnetic_order": "none"}, "notes_on_the_results": {"notes": ["At Y, S1 and S2, a coarser mesh of k-points may change the gradient by up to a quarter, or by 0.04 × 10²¹ V/m² where it is small.", "The remaining notes are on the crystal's structure and ground state.", "Another structure of this formula, one from OQMD in space group P-3m1, lies 27 meV per atom below the crystal."]}, "run_times": {"this_property": ["r²SCAN single point with electric field gradients (6 atoms, 2,700 k-points): 7 s on 16 vCPUs (AMD EPYC).", "r²SCAN single point with electric field gradients (6 atoms, 1,600 k-points): 16 s on 4 vCPUs (AMD EPYC).", "Together these used 2.9 vCPU-minutes."]}}